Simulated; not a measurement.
{"formula": "VFe5Al4", "space_group": "P4/mmm", "property": "relaxed structure and formation energy", "method": {"name": "r²SCAN", "program": "dft", "known_error": "On magnetic metals in our tests, it missed measured formation enthalpies by 0.08 eV per atom and volumes by 2% on average. Its competing phases and elements may have used any of our builds. Put on one zero, their energies agreed within 0.13 meV per atom in nine of ten, but about one magnetic run in fifty ended in another state."}, "notes": ["A learned potential took the relaxation's first steps, and DFT finished it. No distortion of lower symmetry was looked for, except any that an order of spins or orbitals brings, so the crystal may be unstable against one.", "The hull is built from a list of measured and predicted phases of these elements, in the same method. Most of those were relaxed by a learned potential and then loosely by DFT, which in a few left the potential's cell as it was.", "In our tests the cohesive energies of 22 transition metals missed by 0.4 eV per atom on average, and a compound carries its elements' errors in proportion.", "The states at the Fermi level are averaged over about 0.1 eV.", "A label such as Fe1 counts that element's sites, in the structure's order.", "The formation energy is relative to bcc V, ferromagnetic bcc Fe and fcc Al.", "Our list of phases has no other structure of this formula, so none was compared.", "r²SCAN puts the magnetic metals Cr, Fe and Co too low in energy beside many of their compounds, so one that has been made can seem unstable, most of all where that element is among its competing phases. In our tests, the formation energies of CoSb, Co₂P, Zr₂Co, HfCo₂, FeGe, FeSi and Cr₃Si lay about 0.1 to 0.2 eV per atom above measured ones, but those of Pt's alloys with Cr or Fe (CrPt₃, FePt, FePt₃ and Fe₃Pt) lay about as far below.", "r²SCAN can give a metal moments that are too large, or that the real one lacks, and can choose the wrong order."], "caution": "Some of these results are doubtful; see the notes after them.", "values": {"formation_energy_eV_per_atom": -0.191, "energy_above_hull_meV_per_atom": 65, "cohesive_energy_eV_per_atom": 4.43, "band_gap_eV": 0.0, "states_at_fermi_level_per_eV_per_atom": 0.3, "unenhanced_sommerfeld_coefficient_mJ_per_K2_per_mol_of_atoms": 0.71, "density_g_per_cm3": 5.88, "volume_Å3_per_atom": 12.37, "magnetic_order": "ferrimagnetic", "kind_of_order_is_decided_in_this_method": false, "net_moment_μB_per_formula_unit": 2.62, "dimensions_of_bonding": 3, "is_polar": false, "nearest_neighbours_Å": {"V–Fe": 2.39, "Fe–Al": 2.48}, "neighbours": {"V": "8 Fe at 2.39 Å, 4 V at 2.76 Å and 2 Al at 2.90 Å", "Fe1": "8 Al at 2.62 Å and 4 Fe at 2.76 Å [cuboctahedron]", "Fe2": "4 V at 2.39 Å, 4 Al at 2.48 Å and 5 Fe (1 at 2.75 and 4 at 2.76 Å)", "Fe3": "8 Al (4 at 2.60 and 4 at 2.62 Å) and 4 Fe at 2.76 Å [cuboctahedron]", "Al1": "8 Fe (4 at 2.48 and 4 at 2.60 Å), 4 Al at 2.76 Å and 1 V at 2.90 Å", "Al2": "8 Fe at 2.62 Å and 4 Al at 2.76 Å [cuboctahedron]"}, "lowest_mixture_of_other_formulas": [{"formula": "Fe2Al", "space_group": "P-3m1", "share_of_atoms": 0.6, "formation_energy_eV_per_atom": -0.227, "structure_is_from": "Alexandria"}, {"formula": "VAl3", "space_group": "I4/mmm", "share_of_atoms": 0.2, "formation_energy_eV_per_atom": -0.336, "structure_is_from": "the Materials Project"}, {"formula": "Fe2VAl", "space_group": "Fm-3m", "share_of_atoms": 0.2, "formation_energy_eV_per_atom": -0.264, "structure_is_from": "the Materials Project"}], "energy_above_that_mixture_meV_per_atom": 65}, "structure": {"cell": {"a": 2.765, "c": 16.189}, "sites": [["V", "1a", 0, 0, 0], ["Fe", "1d", 0.5, 0.5, 0.5], ["Fe", "2h", 0.5, 0.5, 0.085], ["Fe", "2h", 0.5, 0.5, 0.2845], ["Al", "2g", 0, 0, 0.1789], ["Al", "2g", 0, 0, 0.3923]], "relaxed_in": "r²SCAN", "before_relaxation": {"source": "a calculated one from the Alexandria database", "space_group": "P4/mmm", "cell": {"a": 2.866, "c": 14.341}, "sites": [["V", "1a", 0, 0, 0], ["Fe", "1d", 0.5, 0.5, 0.5], ["Fe", "2h", 0.5, 0.5, 0.0954], ["Fe", "2h", 0.5, 0.5, 0.2995], ["Al", "2g", 0, 0, 0.1999], ["Al", "2g", 0, 0, 0.3992]]}}, "notes_on_the_results": {"notes": ["The magnetic order is undecided, since the lowest states are too close to rank with confidence."]}, "run_times": {"relaxation_and_ground_state": ["The learned potential PET-OMat, first guess at the structure, which DFT may not use (10 atoms): 9 s on 4 vCPUs (AMD EPYC).", "r²SCAN single point, 10 runs (10 atoms, spin-polarised): from 33 s to 5.7 min (both of those: 288 k-points, light settings) on 4 vCPUs (AMD EPYC), summing to 21 min.", "r²SCAN single point, 3 runs (20 atoms, spin-polarised, light settings): from 22 s (162 k-points) to 39 s (200 k-points) on 16 vCPUs (AMD EPYC), summing to 84 s.", "r²SCAN relaxation, with its SCF unconverged (10 atoms, 324 k-points, spin-polarised, 4 steps): 93 s on 16 vCPUs (AMD EPYC).", "r²SCAN relaxation (10 atoms, 324 k-points, spin-polarised, 22 steps): 16 min on 16 vCPUs (AMD EPYC).", "r²SCAN relaxation, 8 runs (spin-polarised): from 9 s (10 atoms, 392 k-points, 2 steps) to 39 s (20 atoms, 243 k-points, 7 steps) on 16 vCPUs (AMD EPYC), summing to 3.4 min.", "r²SCAN single point, 22 runs: from 8 s (10 atoms, 324 k-points, light settings) to 36 s (20 atoms, 144 k-points, spin-polarised, light settings) on 4 vCPUs (AMD EPYC), summing to 7.8 min.", "r²SCAN single point, 28 runs (spin-polarised): from 10 s (20 atoms, 144 k-points, light settings) to 29 s (20 atoms, 392 k-points) on 16 vCPUs (AMD EPYC), summing to 8.6 min.", "r²SCAN single point with band energies (10 atoms, 676 k-points, bands at 198 k-points, spin-polarised): 15 s on 16 vCPUs (AMD EPYC).", "Together these used 10 vCPU-hours."]}}